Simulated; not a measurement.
{"formula": "MgSnTe2", "space_group": "P3m1", "property": "relaxed structure and formation energy", "method": {"name": "r²SCAN+rVV10", "program": "our DFT code", "known_error": "On layered crystals in our tests, it missed measured formation enthalpies by 0.08 eV per atom and volumes by 1.9% on average. Its competing phases and elements may have used any of our builds. Put on one zero, their energies agreed within 0.13 meV per atom in nine of ten, but about one magnetic run in fifty ended in another state."}, "notes": ["A learned potential took the relaxation's first steps, and DFT finished it. No distortion of lower symmetry was looked for, except any that an order of spins or orbitals brings, so the crystal may be unstable against one.", "The values with spin–orbit coupling rest on a further run, with no atom moved. All the others leave it out. In our tests on six compounds, our DFT code and VASP differed by 0.01 eV per atom on average in the coupling's effect on the formation energy.", "The hull is built from a list of measured and predicted phases of these elements, in the same method. Most of those were relaxed by a learned potential and then loosely by DFT, which in a few left the potential's cell as it was.", "A label such as Te1 counts that element's sites, in the structure's order.", "The formation energy is relative to hcp Mg, grey Sn and trigonal Te.", "Our list of phases has no other structure of this formula, so none was compared.", "The gap in r²SCAN+rVV10 is typically 20 to 30% too narrow, by our tests.", "With spin–orbit coupling a gap in r²SCAN+rVV10 is usually too narrow, so it needn't be nearer the real one than the gap without."], "values": {"formation_energy_eV_per_atom": -0.594, "energy_above_hull_meV_per_atom": 62, "cohesive_energy_eV_per_atom": 3.17, "band_gap_eV": 1.54, "gap_is_direct": false, "least_direct_gap_eV": 1.65, "density_g_per_cm3": 4.9, "volume_Å3_per_atom": 33.72, "magnetic_order": "none", "formation_energy_with_spin_orbit_eV_per_atom": -0.583, "band_gap_with_spin_orbit_eV": 1.35, "least_direct_gap_with_spin_orbit_eV": 1.48, "dimensions_of_bonding": 2, "is_polar": true, "nearest_neighbours_Å": {"Mg–Te": 2.79, "Sn–Te": 3.02}, "neighbours": {"Mg": "4 Te at 2.79 Å [MgTe₄ tetrahedron]", "Sn": "6 Te (3 at 3.02 and 3 at 3.49 Å)", "Te1": "1 Mg at 2.79 Å and 3 Sn at 3.02 Å", "Te2": "3 Mg at 2.79 Å and 3 Sn at 3.49 Å"}, "lowest_mixture_of_other_formulas": [{"formula": "MgTe", "space_group": "P6_3mc", "share_of_atoms": 0.5, "formation_energy_eV_per_atom": -1.029, "structure_is_from": "the Materials Project"}, {"formula": "SnTe", "space_group": "Fm-3m", "share_of_atoms": 0.5, "formation_energy_eV_per_atom": -0.283, "structure_is_from": "the Materials Project"}], "energy_above_that_mixture_meV_per_atom": 62}, "structure": {"cell": {"a": 4.5, "c": 7.692}, "sites": [["Mg", "1a", 0, 0, 0], ["Sn", "1b", "1/3", "2/3", 0.4368], ["Te", "1a", 0, 0, 0.6367], ["Te", "1c", "2/3", "1/3", 0.1336]], "relaxed_in": "r²SCAN+rVV10", "before_relaxation": {"source": "a calculated one from the Alexandria database", "space_group": "P3m1", "cell": {"a": 4.553, "c": 7.756}, "sites": [["Mg", "1a", 0, 0, 0], ["Sn", "1b", "1/3", "2/3", 0.4363], ["Te", "1a", 0, 0, 0.6358], ["Te", "1c", "2/3", "1/3", 0.1335]]}}, "notes_on_the_results": {"notes": ["Through its 4 Te, Mg shares edges with 3 Sn, and corners with 6 Mg (Mg–Te–Mg 107°) and 6 Sn. Through its 6 Te, Sn shares edges with 3 Mg and 6 Sn, and corners with 6 Mg.", "The strongest bonds, judged by their lengths, form layers, and the shortest contact between those is Sn–Te at 3.49 Å. The longer bonds between the layers would make it count as three-dimensional if all were about 0.1 Å shorter, so calling it layered says little about how firmly the layers hold.", "No moments survive from a start with parallel spins.", "The band gap is indirect, from a point near k = (0.05, 0.06, 0.48) to A. At their nearest, the two edges' k-points lie 0.15 Å⁻¹ apart. The least direct gap lies at A. Here k is in the reciprocal axes of the conventional cell."]}, "run_times": {"relaxation_and_ground_state": ["The learned potential PET-MAD, first guess at the structure, which DFT may not use (4 atoms): 15 s on 4 vCPUs (AMD EPYC).", "Our DFT code, r²SCAN+rVV10 single point, 2 runs (4 atoms, 75 k-points): 5 s and 26 s (spin-polarised) on 4 vCPUs (Intel Xeon).", "Our DFT code, r²SCAN+rVV10 relaxation, 2 runs (4 atoms): 24 s (75 k-points, 7 steps) and 32 s (320 k-points, 6 steps) on 4 vCPUs (Intel Xeon).", "Our DFT code, r²SCAN+rVV10 single point with band energies, 4 runs (4 atoms, 75 k-points): from 4 s (bands at 19 k-points) to 10 s (bands at 70 k-points) on 4 vCPUs (Intel Xeon), summing to 27 s.", "Our DFT code, r²SCAN+rVV10+SOC single point with band energies (4 atoms, 75 k-points, bands at 9 k-points): 10 s on 4 vCPUs (Intel Xeon).", "Our DFT code, r²SCAN+rVV10+SOC single point with band energies (4 atoms, 75 k-points, with a search for the band edges over many further k-points): 5 s on 16 vCPUs (Intel Xeon).", "Together these used 11 vCPU-minutes."]}}